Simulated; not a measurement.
{"defect": "a vacancy of O", "passivant": "F", "place": "0.3 Å into the orthorhombic HfO₂ from interface 1, orthorhombic HfO₂(100) under amorphous SiO₂", "stack": "orthorhombic HfO₂(100) on amorphous SiO₂", "series": ["the passivants of one O vacancy (at O233, a vacancy of O) in a stack of orthorhombic HfO₂(100) on amorphous SiO₂, by the passivant", "F, at the vacancy that O233 leaves in a stack of orthorhombic HfO₂(100) on amorphous SiO₂, and in stacks of the same bonding, by the share of Zr among Hf and Zr"], "model": "The clean cell has 261 atoms and is 11.3 × 11.3 Å in the plane. It repeats 13 Å of orthorhombic HfO₂ and 13 Å of amorphous SiO₂, with no vacuum. The periodic stack has 13 Å of orthorhombic HfO₂(100), at its own lattice, and 13 Å of amorphous SiO₂, with two abrupt interfaces and no hydrogen. The crystal's longest axis is normal to the interfaces, so it is polarised along them, and not across them. The glass was melted and quenched between the crystal's faces, with springs to keep the crystal whole, on the learned potential NEP89, and then annealed on the learned potential PET-MAD, while a restraint kept the layers from polarising along the normal. This one was chosen from 8 that r²SCAN relaxed, by their energies, gaps, built-in fields and odd coordinations. r²SCAN aged it by keeping whichever of 210 local disturbances lowered it, and relaxed its atoms and its period. It is one model of many possible local structures.", "method": "Plane-wave PAW DFT in our DFT code, with waves that fade out about a cutoff of 510 eV and end at 561, the one k-point (¼, ¼, ¼) and 0.01 eV of Gaussian smearing. The meta-GGA r²SCAN and the screened hybrid HSE06 each relaxed all the atoms, at a fixed lattice. The learned potential PET-MAD, which knows no charge, relaxed 42 starts of the bare defect and 86 with the passivant, and proposed their forms. Rough neutral single points, and then the relaxed states' orbitals, suggested which charges could be stable with the Fermi level between about -0.6 and 6.9 eV on HSE06's scale below. No charge past ±4 was tried, nor past ±2 in a cell that differs from the clean one only by an O atom or an added H. r²SCAN relaxed the likeliest forms, and any that were built by rule, with the charge +2, +1, 0, −1 or −2 when bare and +3, +2, +1 or 0 with the passivant. In each charge that the bare defect or the passivated one held, it also relaxed any new form among the lowest two that another learned potential found from those forms and 32 or more distortions. For the bare and the passivated defect that search had two rounds, whose starts and forms are counted together, repeats included. The second had more and other distortions, and handed up to twice as many forms to r²SCAN. HSE06 relaxed the lowest of them, and further starts. Each charge's lowest state was then solved again with a free spin and a search for lower electronic states. A charge counts only if it stays at the defect, and its periodic images are removed by this study's own solution of Komsa and Pasquarello's model for layered dielectrics. The single points are only of the charges that HSE06 holds. So small a cell can't show a shallow level. A layer's band edges are calculated apart, in the same functional on a k-mesh, and lined up by the potential at its inner atoms. They are the bulk material's, and lack a thin layer's confinement, though a monolayer's are those of the lone sheet. A crystal's have r²SCAN's shift from spin–orbit coupling, which nothing else has, and a glass's lie in the tails of its bands. No energy has vibrations or temperature.", "known_errors": "Against 10 measured activation energies of H₂'s reaction with dangling bonds and of the H's loss, with zero-point terms, HSE06 was 0.35 eV off on average (16% of their size). That missed our marks, but beat predicting no change between like cases. The others' mean misses were: HISS 0.36 eV (17%), r²SCAN 0.39 eV (18%). At the Si and Ge of a channel, its barriers counted from H₂ in the gas were on average 0.33 eV too low (21%), and its energies to free an H atom 0.48 eV too high (18%). Some of the measured barriers count from H₂ dissolved in the oxide, which could move that first error by 0.1 eV (6%) either way. Those are all in Si, SiGe, SiC or SiO₂, and no other material's, passivant's or step's energy was checked. r²SCAN's anharmonic X–H stretches were on average 2.6% from 12 measured ones, some of them on free surfaces. That failed our check, as it did no better between like cases than predicting no change. Against 10 measured levels of dangling bonds at Si and SiC under SiO₂, HSE06 was 0.58 eV off on average (28% of the gap). That failed our check, as it did no better between like cases than predicting no change. On Si its +1/0 levels were on average 0.31 eV too low (28%), and its 0/−1 levels 0.13 eV too high (12%). On SiC those of a C adatom over a second-layer C, which may not be the measured centre, were 2.01 eV too high (62%). Against 46 measured levels of main-group defects in bulk crystals, placed in the middle of such stacks' channels, HSE06 gave a value for 43, and was 0.13 eV off on average (7% of the gap). That missed our marks, but beat predicting no change between like cases. Against 24 measured levels of transition metals placed likewise, HSE06 was 0.18 eV off on average (13% of the gap). That passed our check. Against 9 measured levels in insulators, which are less surely assigned, HSE06 gave a value for 7, and was 0.54 eV off on average (8% of the insulator's calculated gap), mostly too low. That missed our marks, but beat predicting no change between like cases. Against 36 measured valence offsets at insulators, HSE06 was 0.73 eV off on average (36% of their size), mostly too low. That missed our marks, but beat predicting no change between like cases. HSE06's isotropic hyperfine couplings were a median of 22% from 9 measured ones. That missed our marks, but beat predicting no change between like cases. This stack's HSE06 barrier for holes from orthorhombic HfO₂ into amorphous SiO₂, as a mean over its interfaces, is 0.52 eV (52%) under the median of 2 laboratories' measurements. A 4×4 k-mesh moved r²SCAN's formation energies of seven defects by up to 0.03 eV (about 1%) in a stack on Si that is 12 Å wide, and a Si vacancy's by 0.18 eV (about 5%) in one of 11 Å. The search for forms had one round unless the method says two, and it can miss a lower one, above all in a glass. After one round, a harder search put some charge over 0.1 eV lower in r²SCAN in 18 of 70 random defects, by 0.55 eV on average (19% of those formation energies) and up to 1.3. After two, a third round did so in 8 of 50 others, by 0.47 eV on average (23% of those formation energies) and up to 1.0. A state with fewer than two unpaired electrons had our DFT code's light search for lower electronic states, and its standard one lowered none of 180 such states. In 139 defects, VASP's r²SCAN levels on the same structures differed by 0.02 eV on average (0.8% of the first layer's HSE06 gap). In 73 cases drawn at random, a wider search from another seed found a passivated form over 0.1 eV lower in r²SCAN for 21, by up to 3.44 eV (74% of its binding energy). In 69 cases, VASP's r²SCAN binding energy on the same structures differed by 0.03 eV on average (0.5%).", "notes": ["The lone interstitial: In HSE06's charge −1 it brings the new bond Si167–F262. Charge +1 is lower in part of the gap, with holes in a new bond between two of the stack's anions beside the F.", "Bare: In HSE06 these atoms have left their sites in the clean stack, by up to 1.6 Å: in charge +1, Si169. The energies and levels of such a charge include that rearrangement.", "With the passivant: Other charges were tried only in r²SCAN, which gave none that HSE06 took up. This cell can't show a shallow level."], "conventions": "Edges, levels and orbitals count from each functional's own valence edge of orthorhombic HfO₂, where that layer comes nearest to the bare defect, though a lone interstitial inside that layer counts from the edge at its own place. A built-in field makes that edge vary with depth, which moves any energy that changes the charge. A binding energy is what it takes to remove the passivant, and a reaction energy is negative where passivation gives energy off. An energy at an edge or at mid-gap has the Fermi level there in orthorhombic HfO₂, and each defect in its lowest held charge. Atoms keep their numbers in the clean stack, added ones follow those, and z runs across the layers. Each near atom is at its periodic image nearest the defect, so a bond may cross the cell's edge. An IAO charge is an atom's charge in our DFT code's intrinsic atomic orbitals.", "band_edges_eV": {"HSE06": {"orthorhombic HfO₂": {"valence": 0.0, "conduction": 6.03}, "amorphous SiO₂": {"valence": -0.56, "conduction": 6.91}}, "HISS": {"orthorhombic HfO₂": {"valence": 0.0, "conduction": 6.91}, "amorphous SiO₂": {"valence": -0.6, "conduction": 7.94}}, "TASK": {"orthorhombic HfO₂": {"valence": 0.0, "conduction": 5.81}, "amorphous SiO₂": {"valence": -0.56, "conduction": 7.94}}, "r²SCAN": {"orthorhombic HfO₂": {"valence": 0.0, "conduction": 4.89}, "amorphous SiO₂": {"valence": -0.49, "conduction": 5.87}}, "G₀W₀ from HSE06, in the bulk crystal, on HSE06's scale, with no like correction to the defect's levels": {"known_error": "G₀W₀'s edges aren't shown to be better than the hybrids'. It has no vertex terms or vibrations, its gap of Si is 1.41 eV, or 26% over the 1.12 measured at room temperature, and a start from r²SCAN made seven crystals' gaps 6 to 15% narrower.", "orthorhombic HfO₂": {"valence": -0.82, "conduction": 6.08}}}, "binding_energy_eV": {"against a free F atom": {"with both in charge +1": {"HSE06": 6.95, "HISS": 7.2, "r²SCAN": 7.08}, "at the valence edge": {"HSE06": 2.27, "HISS": 1.86, "r²SCAN": 3.35}, "at mid-gap": {"HSE06": 5.28, "HISS": 5.31, "r²SCAN": 5.8}, "at the conduction edge": {"HSE06": 1.89, "HISS": 1.65, "r²SCAN": 3.11}}, "against interstitial F, as found at one place 6.0 Å into the amorphous SiO₂": {"at the valence edge, with that as the fluoride ion": {"HSE06": 3.34, "r²SCAN": 3.37}, "at mid-gap, with that as the fluoride ion": {"HSE06": 3.34, "r²SCAN": 3.37}, "at the conduction edge, with that as the fluoride ion": {"HSE06": -3.06, "r²SCAN": -1.76}, "at the valence edge, with that in its lowest charge, which in HSE06 is +1": {"r²SCAN": 2.4}}}, "reaction_energy_at_mid-gap_eV": {"exchanging atoms with F₂ molecules": {"HSE06": -4.51, "HISS": -4.66, "r²SCAN": -4.94}, "from HF, giving off 1/2 H₂": {"HSE06": -1.6, "HISS": -1.62, "r²SCAN": -2.12}}, "effect on the gap of orthorhombic HfO₂": {"bare, it has a deep level in the gap; with the passivant, it has the charge +1 across the gap, as a fixed charge or an ionised donor": ["HSE06", "HISS", "r²SCAN"]}, "lowest_held_charges_as_the_Fermi_level_rises_through_that_gap": {"bare": {"HSE06": ["+2", "0", "−1", "−2"], "HISS": ["+2", "0", "−1", "−2"], "TASK": ["+2", "0", "−2"], "r²SCAN": ["+2", "0", "−1", "−2"]}, "passivated": {"HSE06": ["+1"], "HISS": ["+1"], "r²SCAN": ["+1"]}}, "charge_transition_levels_eV": {"bare": {"+2/+1, which are never the lowest together in HSE06": {"HSE06": 4.68, "HISS": 5.34, "TASK": 4.38, "r²SCAN": 3.72}, "+2/0": {"HSE06": 3.77, "HISS": 4.46, "TASK": 3.38, "r²SCAN": 2.94}, "+1/0, which are never the lowest together in HSE06": {"HSE06": 2.86, "HISS": 3.57, "TASK": 2.38, "r²SCAN": 2.17}, "0/−1": {"HSE06": 5.04, "HISS": 5.74, "TASK": 4.66, "r²SCAN": 4.18}, "−1/−2": {"HSE06": 5.13, "HISS": 5.87, "TASK": 4.61, "r²SCAN": 4.34}}, "passivated": "No deep level was found."}, "agreement_of_the_functionals": {"spread_of_the_binding_energy_at_mid-gap": "0.52 eV, or 10% of HSE06's binding energy", "all_give_the_reaction_with_the_elements_one_sign": true, "all_give_one_effect_on_the_gap": true}, "bare_at_mid-gap_in_HSE06": [{"charge": "+2", "net_spin_moment_mu_B": 0, "atoms": [{"atom": "Si169", "bonds_angstrom": {"O254": 1.568, "O214": 1.615, "O135": 1.621, "O242": 1.695}, "bond_angles_degrees": [99.1, 102.6, 103.3, 109.1, 110.6, 128.2], "iao_charge": 1.76, "iao_charge_in_the_clean_stack": 1.78}, {"atom": "Hf46", "bonds_angstrom": {"O243": 1.918, "O121": 2.0, "O225": 2.026, "O117": 2.029, "O98": 2.252, "O103": 2.535}, "iao_charge": 1.54, "iao_charge_in_the_clean_stack": 1.56}, {"atom": "Hf44", "bonds_angstrom": {"O97": 1.979, "O250": 1.992, "O126": 2.047, "O103": 2.096, "O119": 2.212, "O242": 2.496}, "iao_charge": 1.6, "iao_charge_in_the_clean_stack": 1.58}, {"atom": "Hf45", "bonds_angstrom": {"O137": 1.911, "O127": 2.049, "O100": 2.062, "O134": 2.096, "O117": 2.1, "O101": 2.214}, "iao_charge": 1.51, "iao_charge_in_the_clean_stack": 1.51}, {"atom": "O225", "bonds_angstrom": {"Si177": 1.637, "Hf46": 2.026}, "bond_angles_degrees": [120.9], "iao_charge": -0.87, "iao_charge_in_the_clean_stack": -0.85}, {"atom": "Hf50", "bonds_angstrom": {"O127": 1.945, "O119": 1.994, "O196": 2.023, "O105": 2.094, "O214": 2.165, "O242": 2.645, "O92": 2.703}, "iao_charge": 1.58, "iao_charge_in_the_clean_stack": 1.58}, {"atom": "O135", "bonds_angstrom": {"Si169": 1.621, "Si159": 1.664}, "bond_angles_degrees": [124.4], "iao_charge": -0.9, "iao_charge_in_the_clean_stack": -0.88}], "distances_across_the_defect_angstrom": {"Si169–Hf44": 3.73, "Hf46–Hf44": 4.01, "Si169–Hf46": 4.52}, "new_bonds_angstrom": {"Hf50–O92": 2.7, "O135–Si169": 1.62}, "broken_bonds_angstrom": {"Hf45–O225": 2.94, "Hf50–O135": 2.98}, "largest_move_of_a_host_atom_angstrom": {"within 5 Å": 1.04, "beyond": 0.33}, "localised_orbitals": [{"eV": 5.7, "spin": "both", "filling": 0.0, "share_on_the_near_atoms": 0.44, "largest_shares": {"Hf44": 0.19, "Hf46": 0.06, "O103": 0.04, "Hf39": 0.04}}], "included_correction_for_periodic_images_eV": 0.14}], "passivated_in_HSE06": [{"charge": "+1", "net_spin_moment_mu_B": 0, "atoms": [{"atom": "F262", "bonds_angstrom": {"Hf44": 2.109, "Hf46": 2.13}, "bond_angles_degrees": [120.8], "iao_charge": -0.49}, {"atom": "Hf50", "bonds_angstrom": {"O127": 1.934, "O119": 2.002, "O196": 2.031, "O105": 2.101, "O214": 2.148, "O242": 2.693, "O92": 2.703}, "iao_charge": 1.58, "iao_charge_in_the_clean_stack": 1.58}, {"atom": "O135", "bonds_angstrom": {"Si169": 1.629, "Si159": 1.658}, "bond_angles_degrees": [123.5], "iao_charge": -0.9, "iao_charge_in_the_clean_stack": -0.88}], "new_bonds_angstrom": {"Hf44–F262": 2.11, "Hf46–F262": 2.13, "Hf50–O92": 2.7, "O135–Si169": 1.63}, "broken_bonds_angstrom": {"Hf50–O135": 3.01}, "largest_move_of_a_host_atom_angstrom": {"within 5 Å": 1.09, "beyond": 0.41}, "included_correction_for_periodic_images_eV": 0.05, "near_atoms_angstrom": {"F262": [0.0, 0.0, 0.0], "Hf44": [1.85, 0.12, -1.0], "Hf46": [-1.66, -1.01, -0.88], "O103": [0.35, -0.2, -2.44], "O225": [-0.71, -2.4, 0.38], "O254": [-0.53, 1.27, 2.23], "O242": [1.66, 1.9, 0.77], "Si169": [0.15, 2.38, 1.36], "O214": [-0.64, 2.67, -0.02], "O121": [-2.41, 0.8, -1.42], "O126": [1.9, -1.9, -1.41], "O119": [1.35, 2.04, -2.01], "O250": [3.13, -0.43, 0.45], "O117": [-0.96, -2.36, -2.21], "O235": [0.07, -1.12, 3.38], "O243": [-3.21, -1.68, 0.02], "Si162": [-0.51, 0.37, 3.58], "Hf50": [0.91, 3.74, -1.05], "O92": [-1.12, 2.95, -2.64], "O135": [0.47, 3.87, 1.92], "O196": [2.31, 4.45, 0.23], "Si159": [1.97, 4.57, 1.87], "O127": [-0.29, 5.18, -1.55], "O105": [2.45, 4.34, -2.36]}}], "higher_forms_with_the_passivant": {"charge +1": {"r²SCAN": [{"eV_higher": 0.74, "net_spin_moment_mu_B": 0, "new_bonds_angstrom": {"Hf44–F262": 2.12, "Hf46–F262": 2.09, "O135–Si169": 1.61, "Si169–O213": 1.81}, "broken_bonds_angstrom": {"Hf49–O205": 3.04, "Hf50–O135": 2.86, "Si169–O242": 3.06}}, {"eV_higher": 0.84, "net_spin_moment_mu_B": 0, "new_bonds_angstrom": {"Hf44–F262": 2.41, "Hf46–F262": 2.38, "Si169–F262": 1.67}}]}}, "charges_tried_and_not_held_with_the_passivant": {"r²SCAN": {"+3": "the charge or a change of bonds went elsewhere in the stack", "+2": "the charge or a change of bonds went elsewhere in the stack", "0": "an electron lay in the stack's own empty states, wholly or in part"}}, "run_times": ["r²SCAN relaxation in our DFT code (261 atoms): 95 s on 16 vCPUs (AMD EPYC).", "search of the defect's forms with the learned potential PET-MAD, 6 runs (260 to 262 atoms): 335 to 794 s each on 16 vCPUs (AMD EPYC).", "r²SCAN single point with a search for lower states in our DFT code (261 atoms): 261 s on 16 vCPUs (AMD EPYC).", "r²SCAN rough single points on the proposed forms in our DFT code, 11 runs (260 to 262 atoms): 63 to 517 s each on 16 vCPUs (AMD EPYC, AMD EPYC 9755, Intel Xeon).", "r²SCAN relaxation in our DFT code, 68 runs (260 to 262 atoms): 13 to 55 s each on one H100.", "relaxations with a learned potential, and not DFT, 17 runs (260 to 262 atoms): 4 to 21 s each on one shared H100.", "r²SCAN single point with a search for lower states in our DFT code, 10 runs (260 to 262 atoms): 17 to 27 s each on one H100.", "HSE06 relaxation in our DFT code (261 atoms): 481 s on 32 vCPUs (AMD EPYC).", "HSE06 single point with a search for lower states in our DFT code (261 atoms): 63 s on one H200.", "HSE06 relaxation in our DFT code, 11 runs (260 to 262 atoms): 20 to 43 s each on one H100.", "HSE06 single point with a search for lower states in our DFT code, 9 runs (260 to 262 atoms): 53 to 64 s each on one H100.", "HISS single point with a search for lower states in our DFT code, 6 runs (260 to 261 atoms): 67 to 83 s each on one H100.", "HISS single point with a search for lower states in our DFT code (261 atoms): 75 s on one H200.", "TASK single point with a search for lower states in our DFT code, 5 runs (260 atoms): 18 to 29 s each on one H100.", "TASK single point with a search for lower states in our DFT code (261 atoms): 414 s on 16 vCPUs (AMD EPYC)."]}